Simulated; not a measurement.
{"formula": "MnS5F", "space_group": "P1", "property": "band gap", "method": {"name": "HSE06, without phonons or spin–orbit coupling", "program": "dft", "known_error": "We have no test on such magnets, and in our tests on 44 magnetic insulators of 3d metals HSE06 missed the measured gap by 0.7 eV on average."}, "notes": ["Whether the gap is direct is judged in the zone of the magnetic cell, which is twice as large as the crystal's primitive cell and folds its bands.", "HSE06 can hold up moments and open a false gap in a compound that is really a metal, as many with one d electron or a mixed valence are.", "The remaining notes are on the crystal's structure and ground state.", "r²SCAN+rVV10 can give a metal moments that are too large, or that the real one lacks, and can choose the wrong order."], "caution": "The crystal's structure or ground state is in some doubt; see the notes after the results.", "structure": {"cell": {"a": 4.156, "b": 4.78, "c": 8.074, "alpha": 102.12, "beta": 99.29, "gamma": 108.88}, "sites": [["Mn", "1a", 0, 0, 0], ["S", "1a", 0.0452, 0.269, 0.7762], ["S", "1a", 0.2343, 0.7375, 0.4661], ["S", "1a", 0.4198, 0.4878, 0.2956], ["S", "1a", 0.733, 0.5112, 0.7752], ["S", "1a", 0.8823, 0.8275, 0.2986], ["F", "1a", 0.5202, 0.0222, 0.0397]], "relaxed_in": "r²SCAN+rVV10", "starting_structure": "a calculated one from the Alexandria database"}, "values": {"band_gap_eV": 0.2, "gap_type": "indirect", "least_direct_gap_eV": 0.54}, "ground_state": {"method": "r²SCAN+rVV10", "program": "dft", "energy_above_hull_meV_per_atom": 227, "band_gap_eV": 0.0, "magnetic_order": "antiferromagnetic"}, "notes_on_the_results": {"notes": ["The remaining notes are on the crystal's structure and ground state.", "The crystal's relaxation moved far from the starting structure.", "The crystal's structure is within 0.1 Å of space group C2.", "The ground state's bands, in r²SCAN+rVV10, touch or overlap only slightly, and that functional can close a real gap."]}, "run_times": {"this_property": ["HSE06 single point with band energies, 2 runs (14 atoms, 64 k-points, spin-polarised): 81 s (bands at 3 k-points) and 88 s (bands at 7 k-points) on 32 vCPUs (AMD EPYC).", "PBEsol+U single point, 2 runs (14 atoms, 12 k-points, spin-polarised): 10 to 11 s each on 4 vCPUs (AMD EPYC).", "PBEsol+U search for the lowest filling of the orbitals (14 atoms, 12 k-points, spin-polarised, light settings): 8 s on 4 vCPUs (AMD EPYC).", "HSE06 single point with band energies (14 atoms, 64 k-points, bands at 3 k-points, spin-polarised): 7.3 min on 32 vCPUs (AMD EPYC).", "Together these used 5.4 vCPU-hours."]}}